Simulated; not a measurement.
{"formula": "CaY2Ag", "space_group": "P4mm", "property": "plasma frequency and Fermi velocity", "method": {"name": "r²SCAN", "program": "The DFT code and BoltzTraP2 26.3.1", "known_error": "In our tests on 28 metals, its plasma frequencies missed the measured ones by 13% in the median and were mostly too high, most of all in the magnets Fe and FeSn, at 1.7 and 2.6 times the measured."}, "notes": ["BoltzTraP2 interpolated the bands from 400 irreducible k-points. The sums over the Fermi surface are at 300 K, without spin–orbit coupling. The plasma frequency is Drude's, unscreened. All electrons are taken to have one mean free path λ, which isn't calculated. Correlations that make electrons heavier are left out.", "These are the figures of the magnetic order that is given, and can change much with that order.", "The remaining notes are on the crystal's structure and ground state.", "r²SCAN can give a metal moments that are too large, or that the real one lacks, and can choose the wrong order."], "values": {"plasma_frequency_eV": 2.68, "rms_fermi_velocity_1e5_m_per_s": 4.04, "resistivity_times_mean_free_path_1e-16_ohm_m2": 30.8, "lowest_plasma_frequency_eV": 1.32, "highest_plasma_frequency_eV": 3.14, "resistivity_times_mean_free_path_along_best_axis_1e-16_ohm_m2": 23.1, "resistivity_times_mean_free_path_along_worst_axis_1e-16_ohm_m2": 93.5, "spin_polarisation_of_current_percent": -8}, "structure": {"cell": {"a": 3.656, "c": 9.084}, "sites": [["Ca", "1a", 0, 0, 0], ["Y", "1a", 0, 0, 0.4002], ["Y", "1b", 0.5, 0.5, 0.6704], ["Ag", "1b", 0.5, 0.5, 0.2164]], "relaxed_in": "r²SCAN", "starting_structure": "a calculated one from the Alexandria database"}, "ground_state": {"method": "r²SCAN", "program": "dft", "energy_above_hull_meV_per_atom": 56, "magnetic_order": "ferromagnetic"}, "notes_on_the_results": {"notes": ["The plasma frequency is 3.14 eV in the ab plane and 1.32 along c, with a root mean square of 2.68.", "The resistivity times λ is 23.1 × 10⁻¹⁶ Ω m² in the ab plane and 93.5 along c, with a harmonic mean of 30.8.", "The mean plasma frequency is 1.82 eV for the majority spin and 1.96 eV for the minority spin, which add in squares. In these sums the two spins have 0.36 and 0.15 states per eV and atom, with root-mean-square velocities of 3.26 and 5.51 × 10⁵ m/s. With one relaxation time, the current's spin polarisation is 8%, in favour of the minority spin."]}, "run_times": {"this_property": ["r²SCAN single point with band energies, 5 runs (4 atoms, 1,800 k-points, spin-polarised): from 22 s (bands at 72 k-points) to 42 s (bands at 400 k-points) on 16 vCPUs (AMD EPYC), summing to 2.3 min.", "BoltzTraP2, band interpolation and Boltzmann transport, 3 runs (4 atoms, 7 bands): from 5 s (72 irreducible k-points) to 6 s (400 irreducible k-points) on 4 vCPUs (AMD EPYC), summing to 16 s.", "Together these used 38 vCPU-minutes."]}}